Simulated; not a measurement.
{"series": "A free film of a compound in the phase wurtzite (P6₃mc) with (10-10) faces, 6 layers of cations thick, in a 2×1 cell, at its crystal's own lattice, with 2 × (H2O taken up) on each face of the cell", "what_changes": "the compound", "about": "These values are gathered from the members' own records, and the series may have further members that aren't given here. A pair of members is compared in the methods that have both. The methods disagree on it if two put it in opposite orders, each by more than any stated margin, and it's otherwise too close to tell if one is within that margin. Signs are counted likewise. A percentage is null where the mean size is within the margin. Agreement between methods doesn't show that they're right.", "quantities": [{"quantity": "the mean surface energy of its two faces, against free H2O at 0 K, in J/m²", "methods_and_checks": ["Single points, in VASP unless another code is named, on r²SCAN+rVV10 structures that the learned potential PET-MAD searched, at 0 K with static nuclei. One-shot HSE06 is HSE06's energy and levels on r²SCAN+rVV10's orbitals, without self-consistency. r²SCAN+rVV10's adsorption energies of water, with no vibrations, against 10 heats measured on oxides' powders: 39% off on average (our mark is 25%), and 10 are too large in size; the changes between them are 59% off (mark 50%), and 26 of 33 go the right way. This missed our marks. r²SCAN+rVV10's adsorption energies of water and ammonia, with no vibrations, against 6 from thermal desorption off single faces of TiO2 and MgO: 24% off on average (our mark is 25%), and 5 are too large in size; the changes between them are 40% off (mark 50%), and 6 of 6 go the right way. This met our marks. r²SCAN+rVV10's surface energies with water, against 7 measured on powders: 62% off on average (our mark is 25%), and 0 are too large in size; the changes between them are 92% off (mark 50%), and 13 of 17 go the right way. This missed our marks. A search with twice the effort, from another seed, found a lower form, by over 0.02 J/m², in 3 of 34 films with an ending or moved ions that keep their phase. The largest gain was 0.09 J/m², or 8% of their mean surface energy. The records give the forms so found, but a film with no such start may have missed as much."], "members": [{"member": "AlN", "note": "The first empty level of the film lies so near the vacuum's that it may be a state of the vacuum. It lies on another cut of the crystal than the one that breaks the fewest bonds, on which it ended higher or left its phase. Its cut leaves part of a rumpled layer on each face, so each of its layers here joins parts of two. Like films may lie on either cut, and a difference between them can be mainly due to that. The bare film that its change counts from lies on another cut of the crystal, so that change includes rearranging the film from one cut to the other.", "r²SCAN+rVV10": -1.134, "r²SCAN": -1.214, "PBEsol": -1.053, "LDA": -1.275, "one-shot HSE06": -1.042}, {"member": "GaN", "note": "It lies on another cut of the crystal than the one that breaks the fewest bonds, on which it ended higher or left its phase. Its cut leaves part of a rumpled layer on each face, so each of its layers here joins parts of two. Like films may lie on either cut, and a difference between them can be mainly due to that. The bare film that its change counts from lies on another cut of the crystal, so that change includes rearranging the film from one cut to the other.", "r²SCAN+rVV10": -0.485, "r²SCAN": -0.589, "PBEsol": -0.52, "LDA": -0.697, "one-shot HSE06": -0.487}, {"member": "ZnO", "note": "It lies on another cut of the crystal than the one that breaks the fewest bonds, on which it ended higher or left its phase. Its cut leaves part of a rumpled layer on each face, so each of its layers here joins parts of two. Like films may lie on either cut, and a difference between them can be mainly due to that. The bare film that its change counts from lies on another cut of the crystal, so that change includes rearranging the film from one cut to the other.", "r²SCAN+rVV10": -0.212, "r²SCAN": -0.283, "PBEsol": -0.271, "LDA": -0.42, "one-shot HSE06": -0.291}], "agreement": {"margin": 0.02, "all methods": {"on_each_member's_sign": {"agree": 3, "disagree": 0}, "on_each_pair's_order": {"agree": 3, "disagree": 0}}, "r²SCAN against r²SCAN+rVV10": {"on_each_member's_sign": {"agree": 3, "disagree": 0}, "on_each_pair's_order": {"agree": 3, "disagree": 0}, "mean_difference": -0.085, "mean_absolute_difference_as_percent_of_the_mean_size": 13.9, "mean_absolute_difference_in_changes_between_members_as_percent_of_their_mean_size": 3.6}, "PBEsol against r²SCAN+rVV10": {"on_each_member's_sign": {"agree": 3, "disagree": 0}, "on_each_pair's_order": {"agree": 3, "disagree": 0}, "mean_difference": -0.00433, "mean_absolute_difference_as_percent_of_the_mean_size": 9.6, "mean_absolute_difference_in_changes_between_members_as_percent_of_their_mean_size": 15.2}, "LDA against r²SCAN+rVV10": {"on_each_member's_sign": {"agree": 3, "disagree": 0}, "on_each_pair's_order": {"agree": 3, "disagree": 0}, "mean_difference": -0.187, "mean_absolute_difference_as_percent_of_the_mean_size": 30.6, "mean_absolute_difference_in_changes_between_members_as_percent_of_their_mean_size": 7.7}, "one-shot HSE06 against r²SCAN+rVV10": {"on_each_member's_sign": {"agree": 3, "disagree": 0}, "on_each_pair's_order": {"agree": 3, "disagree": 0}, "mean_difference": 0.00367, "mean_absolute_difference_as_percent_of_the_mean_size": 9.4, "mean_absolute_difference_in_changes_between_members_as_percent_of_their_mean_size": 18.5}}}, {"quantity": "the film's energy over the compound's usual crystal, against free H2O at 0 K, in meV per cation", "methods_and_checks": ["Single points, in VASP unless another code is named, on r²SCAN+rVV10 structures that the learned potential PET-MAD searched, at 0 K with static nuclei. One-shot HSE06 is HSE06's energy and levels on r²SCAN+rVV10's orbitals, without self-consistency. r²SCAN+rVV10's adsorption energies of water, with no vibrations, against 10 heats measured on oxides' powders: 39% off on average (our mark is 25%), and 10 are too large in size; the changes between them are 59% off (mark 50%), and 26 of 33 go the right way. This missed our marks. r²SCAN+rVV10's adsorption energies of water and ammonia, with no vibrations, against 6 from thermal desorption off single faces of TiO2 and MgO: 24% off on average (our mark is 25%), and 5 are too large in size; the changes between them are 40% off (mark 50%), and 6 of 6 go the right way. This met our marks. r²SCAN+rVV10's surface energies with water, against 7 measured on powders: 62% off on average (our mark is 25%), and 0 are too large in size; the changes between them are 92% off (mark 50%), and 13 of 17 go the right way. This missed our marks. A search with twice the effort, from another seed, found a lower form, by over 0.02 J/m², in 3 of 34 films with an ending or moved ions that keep their phase. The largest gain was 0.09 J/m², or 8% of their mean surface energy. The records give the forms so found, but a film with no such start may have missed as much."], "members": [{"member": "AlN", "note": "The first empty level of the film lies so near the vacuum's that it may be a state of the vacuum. It lies on another cut of the crystal than the one that breaks the fewest bonds, on which it ended higher or left its phase. Its cut leaves part of a rumpled layer on each face, so each of its layers here joins parts of two. Like films may lie on either cut, and a difference between them can be mainly due to that. The bare film that its change counts from lies on another cut of the crystal, so that change includes rearranging the film from one cut to the other.", "r²SCAN+rVV10": -181.8, "r²SCAN": -194.6, "PBEsol": -168.9, "LDA": -204.5, "one-shot HSE06": -167.0}, {"member": "GaN", "note": "It lies on another cut of the crystal than the one that breaks the fewest bonds, on which it ended higher or left its phase. Its cut leaves part of a rumpled layer on each face, so each of its layers here joins parts of two. Like films may lie on either cut, and a difference between them can be mainly due to that. The bare film that its change counts from lies on another cut of the crystal, so that change includes rearranging the film from one cut to the other.", "r²SCAN+rVV10": -83.3, "r²SCAN": -101.3, "PBEsol": -89.4, "LDA": -119.8, "one-shot HSE06": -83.6}, {"member": "ZnO", "note": "It lies on another cut of the crystal than the one that breaks the fewest bonds, on which it ended higher or left its phase. Its cut leaves part of a rumpled layer on each face, so each of its layers here joins parts of two. Like films may lie on either cut, and a difference between them can be mainly due to that. The bare film that its change counts from lies on another cut of the crystal, so that change includes rearranging the film from one cut to the other.", "r²SCAN+rVV10": -37.1, "r²SCAN": -49.4, "PBEsol": -47.4, "LDA": -73.3, "one-shot HSE06": -50.8}], "agreement": {"margin": 3.0, "all methods": {"on_each_member's_sign": {"agree": 3, "disagree": 0}, "on_each_pair's_order": {"agree": 3, "disagree": 0}}, "r²SCAN against r²SCAN+rVV10": {"on_each_member's_sign": {"agree": 3, "disagree": 0}, "on_each_pair's_order": {"agree": 3, "disagree": 0}, "mean_difference": -14.4, "mean_absolute_difference_as_percent_of_the_mean_size": 14.3, "mean_absolute_difference_in_changes_between_members_as_percent_of_their_mean_size": 3.9}, "PBEsol against r²SCAN+rVV10": {"on_each_member's_sign": {"agree": 3, "disagree": 0}, "on_each_pair's_order": {"agree": 3, "disagree": 0}, "mean_difference": -1.17, "mean_absolute_difference_as_percent_of_the_mean_size": 9.7, "mean_absolute_difference_in_changes_between_members_as_percent_of_their_mean_size": 16.0}, "LDA against r²SCAN+rVV10": {"on_each_member's_sign": {"agree": 3, "disagree": 0}, "on_each_pair's_order": {"agree": 3, "disagree": 0}, "mean_difference": -31.8, "mean_absolute_difference_as_percent_of_the_mean_size": 31.6, "mean_absolute_difference_in_changes_between_members_as_percent_of_their_mean_size": 9.5}, "one-shot HSE06 against r²SCAN+rVV10": {"on_each_member's_sign": {"agree": 3, "disagree": 0}, "on_each_pair's_order": {"agree": 3, "disagree": 0}, "mean_difference": 0.267, "mean_absolute_difference_as_percent_of_the_mean_size": 9.5, "mean_absolute_difference_in_changes_between_members_as_percent_of_their_mean_size": 19.7}}}, {"quantity": "the film's gap, in eV", "methods_and_checks": ["Single points, in VASP unless another code is named, on r²SCAN+rVV10 structures that the learned potential PET-MAD searched, at 0 K with static nuclei. One-shot HSE06 is HSE06's energy and levels on r²SCAN+rVV10's orbitals, without self-consistency. The crystals' ionisation energies in HSE06, one-shot or self-consistent, against 9 from photoemission on oxides and GaN: 7% off on average (our mark is 10%), and 3 are too large in size; the changes between them are 71% off (mark 50%), and 24 of 27 go the right way. This missed our marks. A search with twice the effort, from another seed, found a lower form, by over 0.02 J/m², in 3 of 34 films with an ending or moved ions that keep their phase. The largest gain was 0.09 J/m², or 8% of their mean surface energy. The records give the forms so found, but a film with no such start may have missed as much. With hydrogen on the faces, the levels depend on which of several nearly tied arrangements is lowest. In 33 of our first 94 watered films with several forms, those within 0.1 eV of each other differed by over 0.5 eV in the vacuum's step, and by up to 1.9 eV, or 30% of an ionisation energy. One-shot gaps are wider than self-consistent ones by 10% in TiO2, 32% in CeO2, and within 5% of them in our other compounds that had both."], "members": [{"member": "AlN", "note": "The first empty level of the film lies so near the vacuum's that it may be a state of the vacuum. It lies on another cut of the crystal than the one that breaks the fewest bonds, on which it ended higher or left its phase. Its cut leaves part of a rumpled layer on each face, so each of its layers here joins parts of two. Like films may lie on either cut, and a difference between them can be mainly due to that. The bare film that its change counts from lies on another cut of the crystal, so that change includes rearranging the film from one cut to the other.", "r²SCAN+rVV10": 3.55, "one-shot HSE06": 3.99}, {"member": "GaN", "note": "It lies on another cut of the crystal than the one that breaks the fewest bonds, on which it ended higher or left its phase. Its cut leaves part of a rumpled layer on each face, so each of its layers here joins parts of two. Like films may lie on either cut, and a difference between them can be mainly due to that. The bare film that its change counts from lies on another cut of the crystal, so that change includes rearranging the film from one cut to the other.", "r²SCAN+rVV10": 2.56, "one-shot HSE06": 3.43}, {"member": "ZnO", "note": "It lies on another cut of the crystal than the one that breaks the fewest bonds, on which it ended higher or left its phase. Its cut leaves part of a rumpled layer on each face, so each of its layers here joins parts of two. Like films may lie on either cut, and a difference between them can be mainly due to that. The bare film that its change counts from lies on another cut of the crystal, so that change includes rearranging the film from one cut to the other.", "r²SCAN+rVV10": 1.53, "one-shot HSE06": 2.9}], "agreement": {"margin": 0.05, "one-shot HSE06 against r²SCAN+rVV10": {"on_each_member's_sign": {"agree": 3, "disagree": 0}, "on_each_pair's_order": {"agree": 3, "disagree": 0}, "mean_difference": 0.893, "mean_absolute_difference_as_percent_of_the_mean_size": 35.1, "mean_absolute_difference_in_changes_between_members_as_percent_of_their_mean_size": 46.0}}}, {"quantity": "the crystal's ionisation energy through the film's faces, as their mean, in eV", "methods_and_checks": ["Single points, in VASP unless another code is named, on r²SCAN+rVV10 structures that the learned potential PET-MAD searched, at 0 K with static nuclei. One-shot HSE06 is HSE06's energy and levels on r²SCAN+rVV10's orbitals, without self-consistency. The crystals' ionisation energies in HSE06, one-shot or self-consistent, against 9 from photoemission on oxides and GaN: 7% off on average (our mark is 10%), and 3 are too large in size; the changes between them are 71% off (mark 50%), and 24 of 27 go the right way. This missed our marks. A search with twice the effort, from another seed, found a lower form, by over 0.02 J/m², in 3 of 34 films with an ending or moved ions that keep their phase. The largest gain was 0.09 J/m², or 8% of their mean surface energy. The records give the forms so found, but a film with no such start may have missed as much. With hydrogen on the faces, the levels depend on which of several nearly tied arrangements is lowest. In 33 of our first 94 watered films with several forms, those within 0.1 eV of each other differed by over 0.5 eV in the vacuum's step, and by up to 1.9 eV, or 30% of an ionisation energy. One-shot gaps are wider than self-consistent ones by 10% in TiO2, 32% in CeO2, and within 5% of them in our other compounds that had both."], "members": [{"member": "AlN", "note": "The first empty level of the film lies so near the vacuum's that it may be a state of the vacuum. It lies on another cut of the crystal than the one that breaks the fewest bonds, on which it ended higher or left its phase. Its cut leaves part of a rumpled layer on each face, so each of its layers here joins parts of two. Like films may lie on either cut, and a difference between them can be mainly due to that. The bare film that its change counts from lies on another cut of the crystal, so that change includes rearranging the film from one cut to the other.", "r²SCAN+rVV10": 3.94, "one-shot HSE06": 4.51}, {"member": "GaN", "note": "It lies on another cut of the crystal than the one that breaks the fewest bonds, on which it ended higher or left its phase. Its cut leaves part of a rumpled layer on each face, so each of its layers here joins parts of two. Like films may lie on either cut, and a difference between them can be mainly due to that. The bare film that its change counts from lies on another cut of the crystal, so that change includes rearranging the film from one cut to the other.", "r²SCAN+rVV10": 5.29, "one-shot HSE06": 5.84}, {"member": "ZnO", "note": "It lies on another cut of the crystal than the one that breaks the fewest bonds, on which it ended higher or left its phase. Its cut leaves part of a rumpled layer on each face, so each of its layers here joins parts of two. Like films may lie on either cut, and a difference between them can be mainly due to that. The bare film that its change counts from lies on another cut of the crystal, so that change includes rearranging the film from one cut to the other.", "r²SCAN+rVV10": 5.2, "one-shot HSE06": 6.26}], "agreement": {"margin": 0.05, "one-shot HSE06 against r²SCAN+rVV10": {"on_each_member's_sign": {"agree": 3, "disagree": 0}, "on_each_pair's_order": {"agree": 2, "disagree": 1}, "mean_difference": 0.727, "mean_absolute_difference_as_percent_of_the_mean_size": 15.1, "mean_absolute_difference_in_changes_between_members_as_percent_of_their_mean_size": 37.8}}}, {"quantity": "the energy of the change from the bare film, against free H2O at 0 K, in eV for each (H2O taken up)", "methods_and_checks": ["Single points, in VASP unless another code is named, on r²SCAN+rVV10 structures that the learned potential PET-MAD searched, at 0 K with static nuclei. One-shot HSE06 is HSE06's energy and levels on r²SCAN+rVV10's orbitals, without self-consistency. r²SCAN+rVV10's adsorption energies of water, with no vibrations, against 10 heats measured on oxides' powders: 39% off on average (our mark is 25%), and 10 are too large in size; the changes between them are 59% off (mark 50%), and 26 of 33 go the right way. This missed our marks. r²SCAN+rVV10's adsorption energies of water and ammonia, with no vibrations, against 6 from thermal desorption off single faces of TiO2 and MgO: 24% off on average (our mark is 25%), and 5 are too large in size; the changes between them are 40% off (mark 50%), and 6 of 6 go the right way. This met our marks. r²SCAN+rVV10's surface energies with water, against 7 measured on powders: 62% off on average (our mark is 25%), and 0 are too large in size; the changes between them are 92% off (mark 50%), and 13 of 17 go the right way. This missed our marks. A search with twice the effort, from another seed, found a lower form, by over 0.02 J/m², in 3 of 34 films with an ending or moved ions that keep their phase. The largest gain was 0.09 J/m², or 8% of their mean surface energy. The records give the forms so found, but a film with no such start may have missed as much."], "members": [{"member": "AlN", "note": "The first empty level of the film lies so near the vacuum's that it may be a state of the vacuum. It lies on another cut of the crystal than the one that breaks the fewest bonds, on which it ended higher or left its phase. Its cut leaves part of a rumpled layer on each face, so each of its layers here joins parts of two. Like films may lie on either cut, and a difference between them can be mainly due to that. The bare film that its change counts from lies on another cut of the crystal, so that change includes rearranging the film from one cut to the other.", "r²SCAN+rVV10": -3.634, "r²SCAN": -3.523, "PBEsol": -3.279, "LDA": -3.598, "one-shot HSE06": -3.278}, {"member": "GaN", "note": "It lies on another cut of the crystal than the one that breaks the fewest bonds, on which it ended higher or left its phase. Its cut leaves part of a rumpled layer on each face, so each of its layers here joins parts of two. Like films may lie on either cut, and a difference between them can be mainly due to that. The bare film that its change counts from lies on another cut of the crystal, so that change includes rearranging the film from one cut to the other.", "r²SCAN+rVV10": -2.661, "r²SCAN": -2.542, "PBEsol": -2.363, "LDA": -2.694, "one-shot HSE06": -2.349}, {"member": "ZnO", "note": "It lies on another cut of the crystal than the one that breaks the fewest bonds, on which it ended higher or left its phase. Its cut leaves part of a rumpled layer on each face, so each of its layers here joins parts of two. Like films may lie on either cut, and a difference between them can be mainly due to that. The bare film that its change counts from lies on another cut of the crystal, so that change includes rearranging the film from one cut to the other.", "r²SCAN+rVV10": -1.578, "r²SCAN": -1.468, "PBEsol": -1.332, "LDA": -1.629, "one-shot HSE06": -1.363}], "agreement": {"margin": 0.03, "all methods": {"on_each_member's_sign": {"agree": 3, "disagree": 0}, "on_each_pair's_order": {"agree": 3, "disagree": 0}}, "r²SCAN against r²SCAN+rVV10": {"on_each_member's_sign": {"agree": 3, "disagree": 0}, "on_each_pair's_order": {"agree": 3, "disagree": 0}, "mean_difference": 0.113, "mean_absolute_difference_as_percent_of_the_mean_size": 4.3, "mean_absolute_difference_in_changes_between_members_as_percent_of_their_mean_size": 0.4}, "PBEsol against r²SCAN+rVV10": {"on_each_member's_sign": {"agree": 3, "disagree": 0}, "on_each_pair's_order": {"agree": 3, "disagree": 0}, "mean_difference": 0.3, "mean_absolute_difference_as_percent_of_the_mean_size": 11.4, "mean_absolute_difference_in_changes_between_members_as_percent_of_their_mean_size": 5.3}, "LDA against r²SCAN+rVV10": {"on_each_member's_sign": {"agree": 3, "disagree": 0}, "on_each_pair's_order": {"agree": 3, "disagree": 0}, "mean_difference": -0.016, "mean_absolute_difference_as_percent_of_the_mean_size": 1.5, "mean_absolute_difference_in_changes_between_members_as_percent_of_their_mean_size": 4.2}, "one-shot HSE06 against r²SCAN+rVV10": {"on_each_member's_sign": {"agree": 3, "disagree": 0}, "on_each_pair's_order": {"agree": 3, "disagree": 0}, "mean_difference": 0.294, "mean_absolute_difference_as_percent_of_the_mean_size": 11.2, "mean_absolute_difference_in_changes_between_members_as_percent_of_their_mean_size": 6.9}}}, {"quantity": "the mean surface stress, in N/m", "methods_and_checks": ["Single points, in VASP unless another code is named, on r²SCAN+rVV10 structures that the learned potential PET-MAD searched, at 0 K with static nuclei. One-shot HSE06 is HSE06's energy and levels on r²SCAN+rVV10's orbitals, without self-consistency. It hasn't been checked against measurements. A search with twice the effort, from another seed, found a lower form, by over 0.02 J/m², in 3 of 34 films with an ending or moved ions that keep their phase. The largest gain was 0.09 J/m², or 8% of their mean surface energy. The records give the forms so found, but a film with no such start may have missed as much."], "members": [{"member": "AlN", "note": "The first empty level of the film lies so near the vacuum's that it may be a state of the vacuum. It lies on another cut of the crystal than the one that breaks the fewest bonds, on which it ended higher or left its phase. Its cut leaves part of a rumpled layer on each face, so each of its layers here joins parts of two. Like films may lie on either cut, and a difference between them can be mainly due to that. The bare film that its change counts from lies on another cut of the crystal, so that change includes rearranging the film from one cut to the other.", "r²SCAN+rVV10": 0.34}, {"member": "GaN", "note": "It lies on another cut of the crystal than the one that breaks the fewest bonds, on which it ended higher or left its phase. Its cut leaves part of a rumpled layer on each face, so each of its layers here joins parts of two. Like films may lie on either cut, and a difference between them can be mainly due to that. The bare film that its change counts from lies on another cut of the crystal, so that change includes rearranging the film from one cut to the other.", "r²SCAN+rVV10": 0.21}, {"member": "ZnO", "note": "It lies on another cut of the crystal than the one that breaks the fewest bonds, on which it ended higher or left its phase. Its cut leaves part of a rumpled layer on each face, so each of its layers here joins parts of two. Like films may lie on either cut, and a difference between them can be mainly due to that. The bare film that its change counts from lies on another cut of the crystal, so that change includes rearranging the film from one cut to the other.", "r²SCAN+rVV10": 0.46}]}, {"quantity": "the polar shift in the film's middle, as a percentage of the crystal's", "methods_and_checks": ["Single points, in VASP unless another code is named, on r²SCAN+rVV10 structures that the learned potential PET-MAD searched, at 0 K with static nuclei. One-shot HSE06 is HSE06's energy and levels on r²SCAN+rVV10's orbitals, without self-consistency. It hasn't been checked against measurements. A search with twice the effort, from another seed, found a lower form, by over 0.02 J/m², in 3 of 34 films with an ending or moved ions that keep their phase. The largest gain was 0.09 J/m², or 8% of their mean surface energy. The records give the forms so found, but a film with no such start may have missed as much. With hydrogen on the faces, the levels depend on which of several nearly tied arrangements is lowest. In 33 of our first 94 watered films with several forms, those within 0.1 eV of each other differed by over 0.5 eV in the vacuum's step, and by up to 1.9 eV, or 30% of an ionisation energy."], "members": [{"member": "AlN", "note": "The first empty level of the film lies so near the vacuum's that it may be a state of the vacuum. It lies on another cut of the crystal than the one that breaks the fewest bonds, on which it ended higher or left its phase. Its cut leaves part of a rumpled layer on each face, so each of its layers here joins parts of two. Like films may lie on either cut, and a difference between them can be mainly due to that. The bare film that its change counts from lies on another cut of the crystal, so that change includes rearranging the film from one cut to the other.", "r²SCAN+rVV10": 100.0}, {"member": "GaN", "note": "It lies on another cut of the crystal than the one that breaks the fewest bonds, on which it ended higher or left its phase. Its cut leaves part of a rumpled layer on each face, so each of its layers here joins parts of two. Like films may lie on either cut, and a difference between them can be mainly due to that. The bare film that its change counts from lies on another cut of the crystal, so that change includes rearranging the film from one cut to the other.", "r²SCAN+rVV10": 100.0}, {"member": "ZnO", "note": "It lies on another cut of the crystal than the one that breaks the fewest bonds, on which it ended higher or left its phase. Its cut leaves part of a rumpled layer on each face, so each of its layers here joins parts of two. Like films may lie on either cut, and a difference between them can be mainly due to that. The bare film that its change counts from lies on another cut of the crystal, so that change includes rearranging the film from one cut to the other.", "r²SCAN+rVV10": 100.0}]}]}